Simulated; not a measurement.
{"formula": "Mn3Ir", "space_group": "P4/mmm", "property": "magnetocrystalline anisotropy and orbital moments", "method": {"name": "r²SCAN with spin–orbit coupling, in the projected form, by second variation, summed by tetrahedra, without the spins' canting", "program": "dft", "known_error": "On 20 ferromagnetic metals in our tests, given their measured structures and orders, it had the measured easy direction for 16 and the anisotropy constant within a factor of two for 10, but another order can reverse its sign. r²SCAN has no unique form for spins that can tilt. On 60 random magnets with small cells, in the DFT code but with smearing, older PAW data and coarser k-meshes, the spin–orbit part in its multicollinear form, which we trust less, differed from the projected form's by a median of 21%, and had the other sign for 6."}, "notes": ["The anisotropy field is 2K/M, the magnetic hardness is √(K/μ₀M²), and the bound on the energy product is for a coercivity as large as that field.", "With so heavy an element, second variation can be a third off a self-consistent result.", "The anisotropy is for 0 K, and includes the dipolar energy. We haven't tested the orbital moments against measurements.", "The remaining notes are on the crystal's structure and ground state.", "r²SCAN can give a metal moments that are too large, or that the real one lacks, and can choose the wrong order.", "r²SCAN's large moments on Mn made several metals' volumes over 5% too large in our tests."], "caution": "The crystal's structure or ground state is in some doubt; see the notes after the results.", "structure": {"cell": {"a": 3.859, "c": 3.732}, "sites": [["Mn", "1a", 0, 0, 0], ["Mn", "2e", 0, 0.5, 0.5], ["Ir", "1c", 0.5, 0.5, 0]], "relaxed_in": "r²SCAN", "starting_structure": "a calculated one from the Alexandria database"}, "values": {"anisotropy_constant_MJ_per_m3": 14.5, "anisotropy_energy_meV_per_magnetic_atom": 1.7, "easy_axis": "c", "direction_is_clear_of_the_k_point_error": true, "anisotropy_field_T": 47, "magnetic_hardness_parameter": 5.51, "bound_on_the_energy_product_kJ_per_m3": 120, "spin_magnetisation_T": 0.78, "orbital_moments_μB": {"spins along c": {"Mn1": 0.044, "Mn2": 0.026, "Ir": 0.029}, "spins along a": {"Mn1": 0.022, "Mn2": 0.035, "Ir": -0.009}}}, "ground_state": {"method": "r²SCAN", "program": "dft", "energy_above_hull_meV_per_atom": 0, "magnetic_order": "ferrimagnetic"}, "notes_on_the_results": {"notes": ["In the calculated order, spins are opposed in all of the Mn1–Mn2 pairs at 2.68 Å and in none of the Mn2–Mn2 pairs at 2.73 Å. An element's sites are numbered as they come in the structure. The real crystal's pattern can be another.", "Spin–orbit coupling is added to the collinear state by second variation. In r²SCAN the spin moments within atomic spheres are Mn1 −3.74, Mn2 3.65, Ir 0.14 μB.", "The easy axis is c. Spins at right angles to it, along a, cost 1.68 meV per magnetic atom more, so K = 14.53 MJ/m³, to within about 0.30 from the k-points and how they are summed.", "In meV per magnetic atom, the energy along a less that along c is made of +1.77 from spin–orbit coupling in second variation with smearing, +0.01 from removing the smearing and −0.10 from the dipolar fields between the atoms (without a sample's shape). Half the change in each element's spin–orbit energy is Mn +0.17, Ir +1.56. That splits what two elements cause together equally between them, and would add up to the first part if second order were exact.", "Orbital moments are means over a site's atoms, projected on orthogonalised (Löwdin) atomic orbitals, in second variation, and positive where parallel to the atom's spin.", "The dipolar part is summed over the spin density of the run without spin–orbit coupling. It leaves out each atom's field on itself, taking an atom to be all the points that lie nearest to it.", "In its projected form, r²SCAN sees the spin density only along the direction that is being tested, so a tilt of the spins away from that direction has no exchange field. Symmetry lets the spins cant when they lie along some of these directions. The projected form leaves out the energy of that canting, which can exceed the whole anisotropy, and reverse its sign.", "The finest k-mesh has 5,488 points. The directions' energies are summed on it by tetrahedra, which have no smearing but converge more slowly with the k-mesh. The density, the spin and orbital moments and the elements' shares have a Gaussian smearing of 0.1 eV. The PAW data and the cutoff, of 627 eV, are the defaults of the DFT code.", "The remaining notes are on the crystal's structure and ground state.", "The crystal's relaxation moved far from the starting structure.", "The crystal's relaxation began in space group Cmmm with 4 atoms in the primitive cell, and ended within 0.03 Å of the higher symmetry of space group P4/mmm.", "A non-collinear magnetic order, of which none was calculated, is likely to be lower."]}, "run_times": {"this_property": ["r²SCAN single point (4 atoms, 686 k-points, spin-polarised): 11 s on 4 vCPUs (Intel Xeon).", "NumPy and SciPy, dipolar sum over the spin density: 3 s on 4 vCPUs (Intel Xeon).", "r²SCAN single point with force-theorem magnetic anisotropy, continued from the converged state (4 atoms, 686 k-points, 5,488-point k-mesh for the non-self-consistent bands, spin-polarised): 83 s on 4 vCPUs (Intel Xeon).", "Together these used 6.5 vCPU-minutes."]}}